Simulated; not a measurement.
{"formula": "Sc6MnGa5", "space_group": "Immm", "property": "magnetic ordering temperature, exchange couplings and magnons", "method": {"name": "r²SCAN linear response, with a classical Monte Carlo", "program": "The DFT code and UppASD 6.0.2"}, "notes": ["The spins are turned slightly, with all the electrons free to relax, and the energy is mapped on E = −Σ J e·e over pairs of unit vectors, so a positive J favours parallel spins.", "The Curie–Weiss temperature is much rougher than an ordering temperature, and can have the wrong sign where couplings compete.", "A coupling's neighbours are the number of such pairs that an atom of its first site has, on average.", "An element's sites are numbered as they come in the structure.", "The remaining notes are on the crystal's structure and ground state.", "r²SCAN can give a metal moments that are too large, or that the real one lacks, and can choose the wrong order."], "values": {"curie_temperature_K": 276, "mean_field_temperature_K": 396, "curie_weiss_temperature_K": 396, "model_keeps_the_order": true, "magnon_bandwidth_meV": 152, "spin_wave_stiffness_meV_Å2": 526, "exchange_stiffness_pJ_per_m": 2.2, "mean_spins_with_what_they_induce_μB": {"Mn": 2.31}, "chief_couplings": [{"pair": "Mn–Mn", "distance_Å": 4.69, "neighbours": 2, "J_meV": 29.6}, {"pair": "Mn–Mn", "distance_Å": 6.76, "neighbours": 2, "J_meV": -1.5}, {"pair": "Mn–Mn", "distance_Å": 8.2, "neighbours": 8, "J_meV": 3.7}, {"pair": "Mn–Mn", "distance_Å": 8.23, "neighbours": 4, "J_meV": 3.5}, {"pair": "Mn–Mn", "distance_Å": 9.38, "neighbours": 2, "J_meV": 2.3}]}, "structure": {"cell": {"a": 4.69, "b": 6.764, "c": 14.182}, "sites": [["Sc", "4g", 0, 0.2553, 0], ["Sc", "8l", 0, 0.2462, 0.3311], ["Mn", "2b", 0, 0.5, 0.5], ["Ga", "2c", 0.5, 0.5, 0], ["Ga", "4i", 0, 0, 0.1564], ["Ga", "4j", 0.5, 0, 0.3329]], "relaxed_in": "r²SCAN", "starting_structure": "a calculated one from the Alexandria database"}, "ground_state": {"method": "r²SCAN", "program": "dft", "energy_above_hull_meV_per_atom": 65, "magnetic_order": "ferromagnetic"}, "notes_on_the_results": {"notes": ["In this calculation it is a metal. The moments on Sc1 (0.17 μB) and Sc2 (0.22 μB) count as induced, and not as spins. Induced moments are by Hirshfeld's partitioning.", "All of one atom's couplings add up to: Mn +102 meV. The model fades them out between 12 and 24 Å, and each sum is of the faded ones, though the chief couplings are given whole.", "In the model this order is stable against every small turn, so no spiral, canting or other order lies lower.", "The magnons are from linear spin-wave theory without anisotropy. Their stiffness is the geometric mean of three principal values that run from 230 to 910 meV Å². The higher magnons would be broadened by the electrons' spin flips.", "The response is on a k-mesh of 384 points, with a smearing of 0.1 eV.", "A metal's distant couplings converge slowly. In our test on 142 metals of up to 16 atoms, by the force theorem, a k-mesh 1.5 times as fine, with the couplings faded out by 36 Å, changed the mean-field temperature by a median 1%. It changed those stiffnesses and magnon speeds that we would give as values by a median 3%, and one in ten by over 14%, and it reversed the order's stability against small turns in 9 of the metals."]}, "run_times": {"this_property": ["r²SCAN single point (12 atoms, 64 k-points, spin-polarised, light settings): 15 s on 4 vCPUs (AMD EPYC).", "r²SCAN single point with exchange couplings (12 atoms, 384 k-points, spin-polarised): 7.4 min on 8 vCPUs (Intel Xeon).", "UppASD, classical Heisenberg Monte Carlo temperature scan with the model's ground state and spin waves (1 spin and 121 couplings per cell, supercells of some thousands of spins): 2.8 min on 2 vCPUs (AMD EPYC).", "Together these used 66 vCPU-minutes."]}}